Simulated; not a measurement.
{"formula": "Sr2Ag4GeSb3", "space_group": "P-4m2", "property": "plasma frequency and Fermi velocity", "method": {"name": "r²SCAN+rVV10", "program": "The DFT code and BoltzTraP2 26.3.1", "known_error": "In our tests on 28 metals, its plasma frequencies missed the measured ones by 13% in the median and were mostly too high, most of all in the magnets Fe and FeSn, at 1.7 and 2.6 times the measured."}, "notes": ["BoltzTraP2 interpolated the bands from 550 irreducible k-points. The sums over the Fermi surface are at 300 K, without spin–orbit coupling. The plasma frequency is Drude's, unscreened. All electrons are taken to have one mean free path λ, which isn't calculated. Correlations that make electrons heavier are left out."], "values": {"plasma_frequency_eV": 2.79, "rms_fermi_velocity_1e5_m_per_s": 5.6, "resistivity_times_mean_free_path_1e-16_ohm_m2": 37.1, "lowest_plasma_frequency_eV": 1.74, "highest_plasma_frequency_eV": 3.19, "resistivity_times_mean_free_path_along_best_axis_1e-16_ohm_m2": 29.0, "resistivity_times_mean_free_path_along_worst_axis_1e-16_ohm_m2": 85.2}, "structure": {"cell": {"a": 4.548, "c": 11.9}, "sites": [["Sr", "2g", 0, 0.5, 0.2465], ["Ag", "1a", 0, 0, 0], ["Ag", "1b", 0.5, 0.5, 0], ["Ag", "2g", 0, 0.5, 0.6341], ["Ge", "1c", 0.5, 0.5, 0.5], ["Sb", "1d", 0, 0, 0.5], ["Sb", "2g", 0, 0.5, 0.86]], "relaxed_in": "r²SCAN+rVV10", "starting_structure": "a calculated one from the Alexandria database"}, "ground_state": {"method": "r²SCAN+rVV10", "program": "dft", "energy_above_hull_meV_per_atom": 65, "magnetic_order": "none"}, "notes_on_the_results": {"notes": ["The plasma frequency is 3.19 eV in the ab plane and 1.74 along c, with a root mean square of 2.79. On their own k-mesh, these sums have 0.23 states per eV and atom at the Fermi level.", "The resistivity times λ is 29.0 × 10⁻¹⁶ Ω m² in the ab plane and 85.2 along c, with a harmonic mean of 37.1."]}, "run_times": {"this_property": ["r²SCAN+rVV10 single point with band energies, 7 runs (10 atoms, 196 k-points): from 10 s (bands at 40 k-points) to 64 s (bands at 320 k-points) on 16 vCPUs (AMD EPYC), summing to 4.0 min.", "BoltzTraP2, band interpolation and Boltzmann transport, 4 runs (10 atoms): from 3 s (5 bands, 40 irreducible k-points) to 4 s (6 bands, 550 irreducible k-points) on 4 vCPUs (AMD EPYC), summing to 15 s.", "Together these used 65 vCPU-minutes."]}}